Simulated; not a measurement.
{"formula": "RbNaS", "space_group": "P4/nmm", "property": "point defect", "of": {"defect": "Cl on S's site"}, "method": {"name": "r²SCAN+rVV10 supercell at one k-point, searched from several starting structures in PBEsol, corrected for its size, and set against HSE06's band edges", "program": "VASP 6.6.1, with our DFT code for the band edges and the permittivity, and pydefect 0.10.1 for the correction"}, "notes": ["Charges from +1 to −1 were calculated, in a supercell of 48 atoms whose images lie 12.0 Å apart. There, at one mean-value k-point, away from Γ, VASP relaxed ten defect structures with PBEsol, and then, with r²SCAN+rVV10, the best at each charge that the defect held. A relaxation stops, often at its first step in the second functional, once it is predicted to gain under 4 meV more in the first or 8 meV in the second, and that gain is counted. One that runs out of steps may have up to 50 meV left. The size correction (after Kumagai and Oba) uses a static permittivity of 6.9 to 7.6 by axis.", "The remaining notes are on the crystal's structure and ground state.", "The gap in r²SCAN+rVV10 is typically 20 to 30% too narrow, by our tests."], "caution": "Some of these results are doubtful; see the notes after them.", "structure": {"origin_choice": 2, "cell": {"a": 4.664, "c": 7.508}, "sites": [["Rb", "2c", 0.25, 0.25, 0.3509], ["Na", "2a", 0.75, 0.25, 0], ["S", "2c", 0.25, 0.25, 0.7943]], "relaxed_in": "r²SCAN+rVV10", "starting_structure": "a measured one from the Crystallography Open Database"}, "values": {"host_band_gap_eV": 3.46, "stable_charges": [1, 0], "further_charges_may_be_stable": true, "transition_levels": [{"charges": "+1/0", "above_valence_band_eV": 3.39, "below_conduction_band_eV": 0.08, "kind": "shallow donor"}], "formation_energy_with_fermi_level_at_valence_band_top_eV": {"+1": -2.04, "0": 1.35}, "formation_energy_with_fermi_level_in_mid_gap_eV": -0.31, "growth_for_these_energies": {"favours_the_defect": "most", "chemical_potentials_from_elements_at_0_K_eV": {"Cl": -4.49, "S": -3.81}, "in_equilibrium_with": ["elemental Na", "solid RbCl from the Materials Project"]}}, "ground_state": {"method": "r²SCAN+rVV10", "program": "our DFT code", "energy_above_hull_meV_per_atom": 0, "magnetic_order": "none"}, "notes_on_the_results": {"notes": ["Aligned by the mean electrostatic potential, HSE06's valence-band top lies 0.41 eV below r²SCAN+rVV10's, and its conduction-band bottom 0.08 eV above r²SCAN+rVV10's, whose gap is 2.98 eV with the supercell's settings. Unless it is said below, a deep level stays put while those edges move, so its depth changes by that edge's shift.", "The level (+1/0) is shallow: no deeper state of its electron was found by a search that began in PBEsol, and a hydrogen-like model with a calculated band mass of 0.3 free-electron masses binds it by roughly 0.076 eV.", "At a charge of +1, it has 4 Na at 2.87 Å and 5 Rb at 3.53 to 3.63 Å, where S had 4 Na at 2.80 Å and 5 Rb at 3.33 to 3.47 Å.", "At a charge of −1 the extra electrons spread widely from each of the search's usual starting structures that settled in PBEsol, whose conduction band lies too low. So four distorted starting structures were relaxed again at a k-point where that band lies 0.87 eV higher. None gave a settled structure with those electrons localised in the gap. A DX centre isn't ruled out.", "Cl₂ is taken as no richer than at 1000 K and 1 bar, and all else is at 0 K. With the Fermi level less than 2.04 eV above the valence-band top its energy is below zero, so it would form until it had pushed the Fermi level back.", "Only the nearest neighbours are listed, so longer bonds may be left out. HSE06 often makes so wide a gap too narrow, by a few tenths of an eV or, in the widest, by over 2 eV, so levels may lie further from one edge or both than is given, and one just inside the true gap may be missed. The edges' error also passes into the formation energies of charged states, and of those with a shallow or localised carrier.", "The remaining notes are on the crystal's structure and ground state.", "Learned potentials relaxed some other structures of this formula and put them higher, and DFT didn't calculate them, so one may still be lower."], "on_the_method": {"known_error": "Twenty donors' levels were 0.15 eV from measured ones on average, but the seven deeper than 0.1 eV were 0.4 off and the worst 1.4; formation energies were 0.5 eV off for Schottky and Frenkel pairs, nearly all in halides, and a like calculation of neutral oxygen vacancies was 0.8 eV off."}}, "run_times": {"this_property": ["Our DFT code, r²SCAN single point, 2 runs (6 atoms): 6 s (75 k-points) and 9 s (256 k-points) on 4 vCPUs (AMD EPYC).", "Our DFT code, r²SCAN single point with band energies, 3 runs (6 atoms, 75 k-points): from 4 s (bands at 5 k-points) to 10 s (bands at 63 k-points) on 4 vCPUs (AMD EPYC), summing to 22 s.", "Our DFT code, HSE06 single point (6 atoms, 32 k-points): 8 s on 16 vCPUs (Intel Xeon).", "Our DFT code, r²SCAN single point with band energies (6 atoms, 128 k-points, bands at 4 k-points): 5 s on 4 vCPUs (Intel Xeon).", "Our DFT code, r²SCAN DFPT Γ-point phonons, permittivity and Born charges with their ground state (6 atoms, 75 k-points, further k-points of its own for the field's response): 22 s on 4 vCPUs (Intel Xeon).", "pydefect, finite-size charge corrections, 9 runs: 2 to 4 s each on 4 vCPUs (AMD EPYC), summing to 24 s.", "Its runs, timed or not, include those on the perfect crystal, and any on an element, but not those behind its hull of competing phases."]}}